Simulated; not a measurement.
{"formula": "YBi3S6", "space_group": "P2_1/m", "property": "effective masses", "method": {"name": "r²SCAN+rVV10 without spin–orbit coupling or phonons, as the bare bands' conductivity masses, averaged over each edge's carriers at 300 K", "program": "The DFT code and BoltzTraP2 26.3.1", "known_error": "Without spin–orbit coupling, masses in compounds of Tl, Pb, Bi, Po or At can be far off, and in our tests on two lead chalcogenides were about four times the measured ones or more."}, "notes": ["A carrier's mass is the harmonic mean over directions.", "The distance to the next band is the least at one k-point, among the states within 0.1 eV of the edge.", "Spin–orbit coupling on its heavy atoms can change the masses markedly.", "Coordinates of k are in the reciprocal axes of the conventional cell.", "The remaining notes are on the crystal's structure and ground state.", "Without spin–orbit coupling, the gap in r²SCAN+rVV10 of a compound of Pb, Bi or Po can be far wider than the real one, as it is in PbTe and Bi₂Te₃.", "With spin–orbit coupling a gap in r²SCAN+rVV10 is usually too narrow, so it needn't be nearer the real one than the gap without."], "structure": {"cell": {"a": 11.54, "b": 3.937, "c": 11.412, "beta": 104.89}, "sites": [["Y", "2e", 0.1848, 0.25, 0.0367], ["Bi", "2e", 0.334, 0.25, 0.4236], ["Bi", "2e", 0.589, 0.25, 0.1548], ["Bi", "2e", 0.9865, 0.25, 0.6936], ["S", "2e", 0.1174, 0.25, 0.4669], ["S", "2e", 0.254, 0.25, 0.8075], ["S", "2e", 0.5951, 0.25, 0.4167], ["S", "2e", 0.6198, 0.25, 0.9331], ["S", "2e", 0.7897, 0.25, 0.7707], ["S", "2e", 0.9598, 0.25, 0.1046]], "relaxed_in": "r²SCAN+rVV10", "starting_structure": "a calculated one from the Alexandria database"}, "values": {"electron_mass_mₑ": 0.78, "electron_masses_by_direction_mₑ": {"along b": 0.52, "at 6° from a": 0.8, "at 6° from the normal to the ab plane": 1.5}, "electron_density_of_states_mass_mₑ": 0.73, "effective_density_of_conduction_states_at_300_K_per_cm3": 1.6e+19, "conduction_bottom_at": "zone-boundary point k = (0.5, 0, 0)", "distance_to_the_next_conduction_band_eV": 0.45, "hole_mass_mₑ": 1.1, "hole_masses_by_direction_mₑ": {"at 6° from c": 0.7, "along b": 1.1, "at 6° from the normal to the bc plane": 2.7}, "hole_density_of_states_mass_mₑ": 1.2, "effective_density_of_valence_states_at_300_K_per_cm3": 3.4e+19, "valence_top_at": "zone-boundary point k = (0, 0, 0.5)", "distance_to_the_next_valence_band_eV": 0.12}, "ground_state": {"method": "r²SCAN+rVV10", "program": "dft", "energy_above_hull_meV_per_atom": 19, "magnetic_order": "none"}, "run_times": {"this_property": ["r²SCAN+rVV10 single point with band energies, 5 runs (20 atoms, 20 k-points): from 10 s (bands at 35 k-points) to 51 s (bands at 261 k-points) on 16 vCPUs (AMD EPYC), summing to 2.9 min.", "r²SCAN+rVV10 single point with band energies (20 atoms, 20 k-points, bands at 5 k-points): 14 s on 4 vCPUs (AMD EPYC).", "BoltzTraP2, band interpolation and Boltzmann transport (20 atoms, 5 bands, 492 irreducible k-points): 14 s on 4 vCPUs (AMD EPYC).", "Together these used 47 vCPU-minutes."]}}